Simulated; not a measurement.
{"formula": "Ba2NiTe3O12", "space_group": "R-3m", "property": "phonon spectrum", "method": {"name": "harmonic phonons by finite displacements in r²SCAN+U", "program": "Our DFT code for the forces and phonopy 4.13 for the interpolation, with our own scripts for the force constants and sums", "known_error": "In our tests of r²SCAN, 11 of 136 crystals with a measured structure had an imaginary mode, and in 7 crystals whose lowest mode was at 20i to 73i cm⁻¹, VASP's lay within 9 cm⁻¹ of it."}, "notes": ["The force constants are from frozen waves at 6 distinct wavevectors, on a superlattice that is at least 14 Å across.", "Its magnetic state has less symmetry than its space group, as has any distortion that comes with it, which can split modes, and where it makes two kinds of one named point, the softer is listed.", "The LO–TO splitting is from Born charges and ε∞ found by perturbation theory in our DFT code with PBEsol+U, on the crystal as relaxed in PBEsol+U, with a U of 6.2 eV on Ni, so the longitudinal modes and the highest frequency are less sure than the rest.", "The zone's boundary is listed only where a wave doubles the cell.", "The dispersion's lines are in the reciprocal axes of the conventional cell, and run from Γ up to the wave that doubles the primitive cell. A point with * is interpolated, which is least sure for the lowest branches, and can make a real mode imaginary. At ζ = 0 the longitudinal modes have their shift for that direction. The moments make some equivalent directions unlike. Each line is only one of those, and its indices don't say which.", "A negative frequency is an imaginary one.", "Wavevectors q are in the reciprocal axes of the conventional cell.", "The values leave out spin–orbit coupling.", "The remaining notes are on the crystal's structure and ground state.", "In our tests on oxides of divalent Mn or Ni, the gap in r²SCAN with a U was mostly too narrow, by up to 1.8 eV.", "r²SCAN+U can choose the wrong magnetic order, or give one to a crystal that really has none."], "caution": "Some of these results are doubtful; see the notes after them.", "values": {"has_imaginary_modes": true, "most_imaginary_frequency_cm-1": -99, "most_imaginary_at": "q = (0, 1/2, 1)", "highest_frequency_cm-1": 831, "optical_frequencies_at_gamma_cm-1": [-35, -35, 44, 46, 57, 57, 71, 71, 128, 162, 162, 174, 174, 203, 210, 210, 215, 215, 247, 256, 256, 260, 260, 281, 325, 329, 329, 340, 340, 384, 384, 420, 444, 444, 447, 479, 479, 481, 500, 649, 661, 661, 677, 677, 724, 743, 782, 782, 783, 803, 803], "frequencies_at_zone_boundary_cm-1": {"q = (0, 1/2, 1)": [-99, -67, -28, 21, 48, 52, 59, 60, 107, 122, 128, 128, 149, 151, 155, 178, 200, 201, 202, 222, 226, 226, 257, 269, 278, 284, 285, 297, 318, 320, 362, 397, 398, 401, 424, 427, 445, 449, 470, 478, 490, 501, 653, 653, 678, 694, 707, 708, 758, 772, 787, 798, 813, 814], "q = (0, 0, 3/2)": [-76, -76, 23, 23, 39, 63, 63, 75, 75, 76, 89, 133, 159, 159, 187, 187, 190, 194, 194, 211, 237, 251, 251, 260, 260, 267, 288, 312, 312, 317, 362, 362, 377, 377, 433, 445, 445, 465, 476, 476, 488, 507, 650, 672, 672, 702, 702, 723, 747, 758, 758, 808, 809, 831], "q = (1/2, 0, 1/2)": [-31, 20, 30, 39, 44, 52, 58, 63, 76, 78, 125, 132, 138, 141, 155, 172, 201, 207, 211, 228, 245, 245, 250, 263, 264, 282, 284, 290, 305, 327, 384, 386, 398, 401, 432, 437, 440, 447, 464, 480, 488, 505, 658, 660, 677, 686, 709, 716, 765, 769, 782, 803, 808, 811]}, "dispersion_cm-1": {"(ζ, 0, 0)": {"ζ = 0": [-35, 0, 0, 0, 44, 46, 47, 57, 57, 71, 71, 128, 162, 162, 174, 175, 203, 210, 215, 215, 232, 247, 256, 260, 260, 264, 281, 325, 329, 330, 340, 340, 384, 420, 444, 444, 447, 474, 479, 481, 495, 500, 649, 661, 661, 677, 724, 743, 751, 782, 783, 783, 803, 803], "ζ = 3/4*": [-68, -55, 19, 36, 41, 54, 57, 75, 76, 99, 102, 110, 151, 157, 167, 180, 196, 209, 211, 212, 238, 241, 248, 261, 272, 279, 292, 301, 302, 326, 367, 380, 386, 395, 417, 438, 440, 463, 471, 483, 487, 503, 652, 668, 670, 689, 707, 717, 750, 772, 775, 806, 808, 819], "ζ = 3/2": [-99, -67, -28, 21, 48, 52, 59, 60, 107, 122, 128, 128, 149, 151, 155, 178, 200, 201, 202, 222, 226, 226, 257, 269, 278, 284, 285, 297, 318, 320, 362, 397, 398, 401, 424, 427, 445, 449, 470, 478, 490, 501, 653, 653, 678, 694, 707, 708, 758, 772, 787, 798, 813, 814]}, "(ζ, ζ, 0)": {"ζ = 0": [-35, 0, 0, 0, 44, 46, 47, 57, 57, 71, 71, 128, 162, 162, 174, 175, 203, 210, 215, 215, 232, 247, 256, 260, 260, 264, 281, 325, 329, 330, 340, 340, 384, 420, 444, 444, 447, 474, 479, 481, 495, 500, 649, 661, 661, 677, 724, 743, 751, 782, 783, 783, 803, 803], "ζ = 1/3*": [-84, -35, 30, 41, 44, 48, 64, 72, 90, 102, 110, 130, 147, 147, 162, 179, 183, 203, 221, 232, 233, 248, 255, 261, 263, 279, 280, 295, 321, 322, 376, 392, 394, 405, 421, 431, 433, 461, 471, 478, 484, 504, 653, 660, 678, 692, 697, 726, 750, 777, 787, 795, 810, 815], "ζ = 1/2": [-99, -67, -28, 21, 48, 52, 59, 60, 107, 122, 128, 128, 149, 151, 155, 178, 200, 201, 202, 222, 226, 226, 257, 269, 278, 284, 285, 297, 318, 320, 362, 397, 398, 401, 424, 427, 445, 449, 470, 478, 490, 501, 653, 653, 678, 694, 707, 708, 758, 772, 787, 798, 813, 814]}, "(0, 0, ζ)": {"ζ = 0": [-35, -35, 0, 0, 0, 44, 57, 57, 71, 71, 95, 128, 162, 162, 174, 174, 203, 210, 210, 215, 243, 247, 256, 256, 260, 260, 282, 325, 329, 329, 340, 340, 384, 384, 420, 444, 444, 465, 479, 479, 492, 500, 649, 661, 661, 677, 677, 724, 782, 782, 783, 796, 803, 803], "ζ = 3/4*": [-59, -59, 29, 29, 40, 59, 59, 68, 68, 73, 103, 107, 169, 169, 171, 171, 197, 204, 204, 213, 241, 252, 253, 258, 260, 260, 285, 320, 320, 321, 353, 353, 380, 380, 426, 445, 445, 465, 478, 478, 490, 504, 650, 669, 669, 685, 685, 723, 759, 772, 772, 806, 806, 819], "ζ = 3/2": [-76, -76, 23, 23, 39, 63, 63, 75, 75, 76, 89, 133, 159, 159, 187, 187, 190, 194, 194, 211, 237, 251, 251, 260, 260, 267, 288, 312, 312, 317, 362, 362, 377, 377, 433, 445, 445, 465, 476, 476, 488, 507, 650, 672, 672, 702, 702, 723, 747, 758, 758, 808, 809, 831]}}, "density_of_states": {"bin_width_cm-1": 50, "percent_of_modes": [6, 8, 6, 7, 10, 10, 4, 6, 8, 7, 2, 0, 0, 8, 4, 6, 5], "percent_imaginary": 3.9}, "mean_frequency_cm-1": null, "zero_point_energy_meV_per_atom": null, "vibrational_entropy_J_per_K_mol_atoms": null, "isochoric_heat_capacity_J_per_K_mol_atoms": null}, "structure": {"cell": {"a": 7.278, "c": 16.966}, "sites": [["Ba", "6c", 0, 0, 0.356], ["Ni", "3a", 0, 0, 0], ["Te", "9d", 0.5, 0, 0.5], ["O", "18h", 0.1315, 0.8685, 0.1904], ["O", "18h", 0.1406, 0.8594, 0.9409]], "relaxed_in": "r²SCAN+U (U = 2.4 eV on Ni)", "starting_structure": "a calculated one from the Alexandria database"}, "ground_state": {"method": "r²SCAN+U", "program": "our DFT code", "energy_above_hull_meV_per_atom": 52, "magnetic_order": "antiferromagnetic", "kind_of_order_is_decided_in_this_method": false}, "notes_on_the_results": {"notes": ["There are imaginary modes at 6 of the 6 wavevectors that were calculated. The lowest calculated mode is 99i cm⁻¹ at q = (0, 1/2, 1). It has 85% of its kinetic energy on O and 12% on Te. O moves furthest. So the crystal would distort at 0 K, unless zero-point motion prevents it. Heat can make such a structure stable, which harmonic phonons can't show.", "The optical frequencies at Γ are without the shift of the longitudinal modes, which takes none above the highest.", "The sums over the modes don't count as values, since they need every mode to be real. With every imaginary mode, which is 3.9% of all, taken as a real one of the same size, the sums over the zone give a mean frequency of 354 cm⁻¹, a zero-point energy of 65.8 meV per atom, and at 298 K an entropy of 23.7 and a heat capacity of 18.9 J/(K·mol of atoms). The lowest gap in the spectrum runs from 330 to 340 cm⁻¹.", "The forces are those of its calculated antiferromagnetic order at 0 K.", "The remaining notes are on the crystal's structure and ground state.", "The magnetic order is undecided, since the lowest states are too close to rank with confidence. The spins lie 7.0 Å or more apart and hardly couple, so they would be paramagnetic at all but the lowest temperatures.", "The gap depends on the order: in r²SCAN+U and on the same k-points, another state, with a net moment of 2.0 μB per formula unit, has a gap that is 0.10 eV narrower."]}, "run_times": {"this_property": ["Our DFT code, r²SCAN+U single point, 148 runs (spin-polarised): from 33 s (36 atoms, 64 k-points) to 1.8 min (72 atoms, 32 k-points) on 16 vCPUs (AMD EPYC), summing to 3.1 h.", "Our DFT code, PBEsol+U single point, 2 runs (36 atoms, spin-polarised): 13 s (24 k-points) and 21 s (75 k-points) on 16 vCPUs (AMD EPYC).", "Our DFT code, PBEsol+U relaxation (36 atoms, 24 k-points, spin-polarised, 7 steps): 21 s on 16 vCPUs (AMD EPYC).", "Our DFT code, PBEsol+U single point with band energies, 2 runs (36 atoms, 75 k-points, spin-polarised): 20 s (bands at 5 k-points) and 44 s (bands at 54 k-points) on 16 vCPUs (AMD EPYC).", "Our DFT code, PBEsol+U DFPT permittivity and Born charges with their ground state (36 atoms, 50 k-points, further k-points of its own for the field's response, spin-polarised): 3.0 min on 16 vCPUs (AMD EPYC).", "phonopy, phonon spectrum and thermal properties from given force constants (18 atoms): 6 s on 4 vCPUs (AMD EPYC).", "phonopy, phonon density of states from given force constants (18 atoms): 3 s on 4 vCPUs (AMD EPYC).", "phonopy, phonon dispersion from given force constants (18 atoms): 1 s on 4 vCPUs (AMD EPYC).", "Together these used 51 vCPU-hours."]}}